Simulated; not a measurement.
{"molecule": "Ta(OMe)4", "what": "How tetramethoxotantalum ionises, takes up an electron and breaks into ions, in the gas", "formula": "C4H12O4Ta", "ligands": {"OMe": "methoxo"}, "about": "Each species is calculated as one molecule in vacuum, in its lowest form found. Molecules are chosen to fill series, and some have never been made.", "series": ["The ions of M(OMe)4, in the gas", "The ions of TaX4, in the gas", "The ions of TaCl₄₋ₙ(OMe)ₙ, in the gas", "The ions of Ta(OMe)ₙ, in the gas", "Ions by the loss of OMe from M(OMe)4, in the gas", "Ions by the loss of X from TaX4, in the gas", "Ions by the loss of OMe from Ta(OMe)ₙ, in the gas"], "method": {"program": "PySCF 2.15.1, with density fitting. Our own code converges most of its orbitals, by direct minimisation, moves the atoms, and does some of its sums in a faster order.", "structures": "Relaxed in ωB97X-D3(BJ) and def2-TZVP (def2-SVP on C and H past 12 atoms), with core potentials beyond Kr, and with diffuse s and p functions for an anion. Differences of its forces gave the harmonic vibrations. Hirshfeld's charges and spins rest on spherical, spin-restricted Hartree–Fock atoms in their ground configurations, with fractional fillings.", "search": "A neutral's shapes, conformers and spins were searched with the learned potential OrbMol-v2, and then with DFT. Each ion was relaxed in its likely spins, first in def2-SVP, from the neutral's structure, from forms that the potential proposed and, with up to 8 atoms, from stretched and bent ones. It's the lowest form that any start reached, even if its bonds changed. Other isomers weren't searched for, and may lie lower.", "energies": "Differences of single points on those structures, with all electrons and scalar relativity (X2C), in x2c-TZVPPall with diffuse s, p and d functions (on H, x2c-TZVPall with a diffuse s). Each electronic state is the lowest found in ωB97X-D3(BJ), and the other methods start from it. Open shells are unrestricted, and so is a singlet where that was found to lower it. The main method is ωB97M-V, whose VV10 term is added after convergence, and B2GP-PLYP is a double hybrid. Each species has the spin that is lowest in ωB97M-V, unless all three other functionals put another lower. PBE0, and r²SCAN more so, tend to spread a hole or an extra electron too widely, which makes such ions too stable. An anion counts only if it holds its electron, in ωB97M-V and at its own structure, since the energy of one that doesn't depends on the basis.", "shared_terms": "Every method's value includes the same spin–orbit shift, from two-component X2C with Boettger's screening, in a split-valence basis, with 30% exact and 70% non-collinear Slater exchange, whose spin part is scaled where a transition metal's spin would otherwise change. In tests that scaling itself lowered a state by up to 0.14 eV (2% of an ionisation energy), and which states had it isn't recorded. The shift can also miss much of a degenerate level's lowering, which matters most in small radicals of heavy metals. Adiabatic values and thresholds are for 0 K, with the same unscaled zero-point energies. Vertical ones have none. An affinity is positive where the anion lies below the neutral.", "neutrals_whose_search_was_refined_in_PBE0-D3(BJ)_in_dft": ["Ta(OMe)4", "Ta(OMe)3", "OCH3"]}, "checks_against_measurements": ["On 24 measured vertical ionisation energies of transition metals' compounds (d⁰ and d¹⁰ halides and oxides, metallocenes and two carbonyls), ωB97M-V is off by a mean of 0.22 eV (2.3%), which passes the limit of 5% that was set beforehand, as do its trends. It had no case like this one, so this counts as unchecked.", "On 23 measured adiabatic ionisation energies of transition metals' compounds (small oxides, carbonyls, Cp compounds and three monofluorides), ωB97M-V is off by a mean of 0.22 eV (2.9%), which passes the limit of 5% that was set beforehand, as do its trends. It had no case like this one, so this counts as unchecked.", "On 36 measured adiabatic electron affinities of transition metals' compounds (mostly oxides and carbonyls, with only two halides), ωB97M-V is off by a mean of 0.20 eV (9.8%), which passes the limit of 12% that was set beforehand, as do its trends. It had no case like this one, so this counts as unchecked.", "On 14 measured vertical detachment energies (two thirds of them of metal halides' closed-shell anions), ωB97M-V is off by a mean of 0.13 eV (2.7%), but that is too few to judge. It gave no value for 1 more. Its mean signed error is -2.0%, and its largest is 0.22 eV. Its differences between related molecules are 17% off, and 5 of the 5 that are clearly not zero have the right sign. The other methods' mean errors are PBE0-D3(BJ) 11.1% on 14, r²SCAN-D4 15.0% on 14, B2GP-PLYP-D3(BJ) 5.4% on 14, CCSD(T) 1.2% on 14.", "On 16 measured thresholds of dissociative ionisation (of halomethanes, three hydrides and three carbonyls), ωB97M-V is off by a mean of 0.25 eV (2.1%), which passes the limit of 3% that was set beforehand, as do its trends. It had no case like this one, so this counts as unchecked.", "Vertical affinities and the other thresholds have no check of their own."], "check_of_the_search": "120 of these molecules, of up to 25 atoms, were drawn at random and calculated again from other starts, with twice the search. Of 63 main-group ones, 59 kept their ionisation energies and adiabatic affinity within 0.05 eV (about 0.5% of an ionisation energy), and in 1 a value changed by over 0.2 eV or only one search found the ion. Of 57 with a transition metal, 54 kept their ionisation energies and adiabatic affinity within 0.05 eV (about 0.5% of an ionisation energy), and in none a value changed by over 0.2 eV or only one search found the ion.", "check_in_a_second_code": "Psi4 1.11 repeated ωB97M-V's single points for 56 small molecules drawn at random, from its own first guess and with no search for the electronic state. Of 99 adiabatic ionisation energies and affinities, 88 agree within 0.02 eV (about 0.2% of an ionisation energy, or 1% of an affinity), and 9 differ by over 0.1 eV. In 8 of those Psi4's total energies are the higher, as they would be if it stopped in a higher state. The median difference is 0.3 meV. ", "doubts": ["Some of these results are doubtful; see the notes after them."], "ionisation": {"vertical_ionisation_energy": {"eV": {"ωB97M-V": 6.56, "PBE0-D3(BJ)": 6.46, "r²SCAN-D4": 6.41, "B2GP-PLYP-D3(BJ)": 6.31}, "agreement": "They agree on its sign, and span 0.25 eV (4% of ωB97M-V's).", "of_which_eV": {"spin–orbit": 0.01}}, "adiabatic_ionisation_energy": {"eV": {"ωB97M-V": 4.5, "PBE0-D3(BJ)": 4.46, "r²SCAN-D4": 4.51, "B2GP-PLYP-D3(BJ)": 4.31}, "agreement": "They agree on its sign, and span 0.20 eV (4% of ωB97M-V's).", "of_which_eV": {"zero-point": 0.04, "spin–orbit": -0.06}}, "the_ion's_relaxation_from_the_neutral's_structure_in_ωB97M-V_eV": -2.03, "the_orbital_that_is_emptied_in_ωB97M-V": {"percent_on": {"Ta 5d": 60, "Ta 6s": 24, "O 2p": 13}, "rms_radius_Å": 1.6, "without_that_electron_it_is_a": "singlet"}}, "attachment": {"vertical_electron_affinity": {"eV": {"ωB97M-V": 0.26, "PBE0-D3(BJ)": 0.22, "r²SCAN-D4": 0.2, "B2GP-PLYP-D3(BJ)": 0.32}, "agreement": "They agree on its sign, and span 0.12 eV (46% of ωB97M-V's).", "of_which_eV": {"spin–orbit": 0.01}}, "adiabatic_electron_affinity": {"eV": {"ωB97M-V": 0.74, "PBE0-D3(BJ)": 0.55, "r²SCAN-D4": 0.53, "B2GP-PLYP-D3(BJ)": 0.67}, "agreement": "They agree on its sign, and span 0.21 eV (28% of ωB97M-V's).", "of_which_eV": {"zero-point": 0.05, "spin–orbit": -0.02}}, "anion's_vertical_detachment_energy": {"eV": {"ωB97M-V": 1.16, "PBE0-D3(BJ)": 0.97, "r²SCAN-D4": 0.9, "B2GP-PLYP-D3(BJ)": 1.06}, "agreement": "They agree on its sign, and span 0.26 eV (22% of ωB97M-V's).", "of_which_eV": {"spin–orbit": 0.02}}, "the_ion's_relaxation_from_the_neutral's_structure_in_ωB97M-V_eV": -0.47, "the_extra_electron's_orbital_in_the_relaxed_anion_in_ωB97M-V": {"percent_on": {"Ta 5d": 62, "Ta 6s": 34}, "rms_radius_Å": 1.8, "without_that_electron_it_is_a": "doublet"}}, "breaking": {"a_threshold_is": "The least energy that an electron has to bring, for two parts at rest in their lowest forms. An ion can appear later than that, since no barrier or rate of breaking is calculated, and attachment happens only at the molecule's resonances, which aren't calculated either. A negative threshold means that the step gives out energy. To break a bond into neutrals or an ion pair, an electron usually has to excite the molecule first, which can take several eV more than the energy given. Only the breaks that are listed were calculated, and another, such as one within a ligand or the loss of H2 or HX, may need less.", "breaks": [{"parts": [{"species": "Ta(OMe)3", "name": "trimethoxotantalum", "spins": {"Ta(OMe)3": "singlet", "Ta(OMe)3⁺": "doublet", "Ta(OMe)3⁻": "doublet"}, "in_ωB97M-V_eV": {"adiabatic ionisation energy": 5.8}}, {"species": "OCH3", "name": "methoxy radical", "spins": {"OCH3": "doublet", "OCH3⁺": "singlet", "OCH3⁻": "singlet"}, "in_ωB97M-V_eV": {"adiabatic ionisation energy, to OCH3⁺ (rearranged)": 7.17, "adiabatic electron affinity": 1.46}, "notes": ["OCH3⁺ has 1 stretched or broken C–H bond (1.89 Å) and 1 new O–H contact at a bonding distance (0.98 Å).", "In the search's def2-SVP, the lowest form with the neutral's bonds is a triplet 3.5 eV higher, which may not be a minimum."]}], "thresholds": [{"bond dissociation energy at 0 K": "Ta(OMe)4 → Ta(OMe)3 + OCH3", "eV": {"ωB97M-V": 3.72, "PBE0-D3(BJ)": 3.77, "r²SCAN-D4": 3.95, "B2GP-PLYP-D3(BJ)": 3.83}, "agreement": "They agree on its sign, and span 0.23 eV (6% of ωB97M-V's).", "of_which_eV": {"zero-point": -0.15, "spin–orbit": -0.02}}, {"dissociative ionisation": "e⁻ + Ta(OMe)4 → Ta(OMe)3⁺ + OCH3 + 2 e⁻", "eV": {"ωB97M-V": 9.52, "PBE0-D3(BJ)": 9.39, "r²SCAN-D4": 9.44, "B2GP-PLYP-D3(BJ)": 9.49}, "agreement": "They agree on its sign, and span 0.13 eV (1% of ωB97M-V's).", "of_which_eV": {"zero-point": -0.11, "spin–orbit": 0.0}, "dissociation_energy_of_Ta(OMe)4⁺_into_these_in_ωB97M-V_eV": 5.02}, {"dissociative ionisation": "e⁻ + Ta(OMe)4 → Ta(OMe)3 + OCH3⁺ (rearranged) + 2 e⁻", "eV": {"ωB97M-V": 10.9, "PBE0-D3(BJ)": 11.14, "r²SCAN-D4": 11.39, "B2GP-PLYP-D3(BJ)": 11.01}, "agreement": "They agree on its sign, and span 0.49 eV (4% of ωB97M-V's).", "of_which_eV": {"zero-point": -0.04, "spin–orbit": -0.02}, "dissociation_energy_of_Ta(OMe)4⁺_into_these_in_ωB97M-V_eV": 6.39}, {"dissociative attachment": "e⁻ + Ta(OMe)4 → Ta(OMe)3⁻ + OCH3", "eV": {"ωB97M-V": 4.15, "PBE0-D3(BJ)": 4.11}, "of_which_eV": {"zero-point": -0.21, "spin–orbit": 0.0}, "dissociation_energy_of_Ta(OMe)4⁻_into_these_in_ωB97M-V_eV": 4.89}, {"dissociative attachment": "e⁻ + Ta(OMe)4 → Ta(OMe)3 + OCH3⁻", "eV": {"ωB97M-V": 2.26, "PBE0-D3(BJ)": 2.4, "r²SCAN-D4": 2.56, "B2GP-PLYP-D3(BJ)": 2.33}, "agreement": "They agree on its sign, and span 0.30 eV (13% of ωB97M-V's).", "of_which_eV": {"zero-point": -0.18, "spin–orbit": -0.02}, "dissociation_energy_of_Ta(OMe)4⁻_into_these_in_ωB97M-V_eV": 2.99}, {"ion pair": "e⁻ + Ta(OMe)4 → Ta(OMe)3⁺ + OCH3⁻ + e⁻", "eV": {"ωB97M-V": 8.06, "PBE0-D3(BJ)": 8.01, "r²SCAN-D4": 8.06, "B2GP-PLYP-D3(BJ)": 7.99}, "agreement": "They agree on its sign, and span 0.07 eV (1% of ωB97M-V's).", "of_which_eV": {"zero-point": -0.14, "spin–orbit": 0.0}}]}], "notes": ["In ωB97M-V the lowest dissociative ionisation here is e⁻ + Ta(OMe)4 → Ta(OMe)3⁺ + OCH3 + 2 e⁻, at 9.52 eV. It's the lowest in the other methods too.", "In ωB97M-V the lowest dissociative attachment here is e⁻ + Ta(OMe)4 → Ta(OMe)3 + OCH3⁻, at 2.26 eV. It's the lowest in the other methods too."]}, "structures": [{"species": "Ta(OMe)4", "spin": "doublet", "⟨S²⟩_in_ωB97M-V": 0.75, "in_ωB97X-D3(BJ)": {"parts": [{"part": "Ta", "count": 1, "Hirshfeld_charge_e": 0.71, "Hirshfeld_spin": 0.85}, {"part": "OMe", "count": 2, "distances_Å": {"Ta–O": 1.915}, "Hirshfeld_charge_e": -0.19, "Hirshfeld_spin": 0.04}, {"part": "OMe", "count": 2, "distances_Å": {"Ta–O": 1.899}, "Hirshfeld_charge_e": -0.17, "Hirshfeld_spin": 0.04}], "angles_degrees": {"O–Ta–O": [92, 93, 95, 99, 147, 148]}, "zero_point_energy_eV": 4.551, "atoms_Å": "Ta 0.000 0.000 0.000; C 1.794 -0.584 -2.492; O 1.179 -0.833 -1.258; H 1.112 -0.825 -3.326; H 2.696 -1.212 -2.594; H 2.094 0.476 -2.585; C -0.033 -2.819 1.409; O -0.501 -1.629 0.838; H 0.452 -2.625 2.382; H 0.697 -3.310 0.743; H -0.878 -3.509 1.575; C -2.271 2.127 -0.171; O -1.619 0.965 0.266; H -3.096 2.372 0.518; H -1.569 2.980 -0.201; H -2.695 1.984 -1.181; C 2.422 1.957 0.222; O 1.082 1.580 0.051; H 3.108 1.219 -0.233; H 2.598 2.937 -0.254; H 2.670 2.046 1.294"}}, {"species": "Ta(OMe)4⁺", "spin": "singlet", "spins_relaxed": ["singlet", "triplet"], "starts_relaxed": {"by the learned potential": 38, "by DFT": 3}, "in_ωB97X-D3(BJ)": {"parts": [{"part": "Ta", "count": 1, "Hirshfeld_charge_e": 1.03}, {"part": "OMe", "count": 4, "distances_Å": {"Ta–O": 1.831}, "Hirshfeld_charge_e": -0.01}], "angles_degrees": {"O–Ta–O": [109, 110]}, "zero_point_energy_eV": 4.593, "atoms_Å": "Ta 0.000 0.000 0.000; C 1.272 -0.999 -2.823; O 0.720 -0.564 -1.586; H 0.571 -0.754 -3.633; H 1.431 -2.086 -2.781; H 2.230 -0.487 -2.987; C -0.397 -2.550 1.981; O -0.221 -1.436 1.114; H -1.462 -2.640 2.237; H 0.195 -2.390 2.893; H -0.057 -3.460 1.468; C -2.882 1.410 -0.541; O -1.624 0.786 -0.311; H -3.657 0.869 0.021; H -2.832 2.454 -0.200; H -3.107 1.377 -1.616; C 1.999 2.151 1.399; O 1.124 1.213 0.786; H 2.317 1.760 2.376; H 2.875 2.299 0.752; H 1.467 3.103 1.533"}}, {"species": "Ta(OMe)4⁻", "spin": "singlet", "spins_relaxed": ["singlet", "triplet"], "starts_relaxed": {"by the learned potential": 68, "by DFT": 6}, "in_ωB97X-D3(BJ)": {"parts": [{"part": "Ta", "count": 1, "Hirshfeld_charge_e": 0.28}, {"part": "OMe", "count": 2, "distances_Å": {"Ta–O": 1.967}, "Hirshfeld_charge_e": -0.32}, {"part": "OMe", "count": 2, "distances_Å": {"Ta–O": 1.943}, "Hirshfeld_charge_e": -0.32}], "angles_degrees": {"O–Ta–O": [88, 89, 95, 172, 173]}, "zero_point_energy_eV": 4.503, "atoms_Å": "Ta 0.000 0.000 0.000; C 2.447 -0.904 -1.812; O 1.521 -0.967 -0.788; H 2.340 -1.767 -2.502; H 3.485 -0.925 -1.419; H 2.340 0.015 -2.423; C -0.231 -3.007 0.799; O -0.666 -1.699 0.668; H -0.037 -3.260 1.862; H 0.705 -3.180 0.232; H -0.997 -3.717 0.423; C -2.045 2.319 0.415; O -1.557 1.029 0.539; H -2.409 2.699 1.392; H -1.264 3.013 0.046; H -2.897 2.358 -0.295; C 2.103 2.279 -0.698; O 0.867 1.686 -0.522; H 2.940 1.582 -0.493; H 2.227 2.653 -1.737; H 2.230 3.149 -0.020"}}], "notes_on_the_results": {"doubts": ["In the reference determinant of B2GP-PLYP-D3(BJ), Ta(OMe)3⁻ is a mixture of spins (⟨S²⟩ is 1.07, against 0.75 for a pure doublet), which makes B2GP-PLYP-D3(BJ) less sure."]}, "run_times": ["ωB97X-D3(BJ) relaxations of a neutral species, with its vibrations, and its single points in four functionals and with spin–orbit coupling, and its ions at that structure, its Hartree–Fock orbitals and its dipole in small fields, in PySCF (21 atoms): 2,218 s on 16 vCPUs (Intel Xeon).", "search over the ions' shapes, conformers and spins, with the learned potential OrbMol-v2, 3 runs (5 to 21 atoms): 34 to 225 s each on 4 vCPUs (AMD EPYC).", "ωB97X-D3(BJ) relaxations of a cation, with its vibrations, and its single points in four functionals and with spin–orbit coupling, in PySCF (21 atoms): 1,384 s on 16 vCPUs (AMD EPYC).", "ωB97X-D3(BJ) relaxations of an anion, with its vibrations, and its single points in four functionals and with spin–orbit coupling, in PySCF (21 atoms): 1,889 s on 16 vCPUs (AMD EPYC).", "ωB97X-D3(BJ) relaxations of a neutral species, with its vibrations, and its single points in four functionals and with spin–orbit coupling, and its ions at that structure, its Hartree–Fock orbitals and its dipole in small fields, in PySCF (16 atoms): 1,123 s on 8 vCPUs (AMD EPYC).", "ωB97X-D3(BJ) relaxations of a cation, with its vibrations, and its single points in four functionals and with spin–orbit coupling, in PySCF (16 atoms): 804 s on 8 vCPUs (AMD EPYC).", "ωB97X-D3(BJ) relaxations of an anion, with its vibrations, and its single points in four functionals and with spin–orbit coupling, in PySCF (16 atoms): 3,232 s on 8 vCPUs (AMD EPYC).", "ωB97X-D3(BJ) relaxations of a neutral species, with its vibrations, and its single points in four functionals and with spin–orbit coupling, and its ions at that structure, its Hartree–Fock orbitals and its dipole in small fields, in PySCF (5 atoms): 64 s on 4 vCPUs (AMD EPYC).", "ωB97X-D3(BJ) relaxations of a cation, with its vibrations, and its single points in four functionals and with spin–orbit coupling, in PySCF (5 atoms): 71 s on 4 vCPUs (AMD EPYC).", "ωB97X-D3(BJ) relaxations of an anion, with its vibrations, and its single points in four functionals and with spin–orbit coupling, in PySCF (5 atoms): 70 s on 4 vCPUs (AMD EPYC)."]}